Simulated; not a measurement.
{"film": "amorphous In–Ga–Zn oxide (In:Ga:Zn = 2:1:3)", "defect": "an oxygen vacancy", "method": "Plane-wave PAW DFT in VASP 6.6.1, with the potentials In_d, Ga_d_GW, Zn, O and H, at 450 eV, in a periodic amorphous cell of about 72 metal atoms, made self-consistent at the one k-point (¼, ¼, ¼). Each run begins with a rough one in PBEsol, which in a charged cell gives a BRMIX warning, as it starts from neutral atoms. Every run is a single point at a structure that r²SCAN relaxed in our DFT code, in a cell that a learned potential had quenched. A defect's structure is a minimum from a search about one site. It needn't be the lowest there, nor its charge the stable one. The cell has one defect for about 100 O, and a uniform background cancels any charge. Its O are matched to the perfect film's by the least movement, which also names any vacant site, and a distance from the defect is from the nearest of that site and its H. r²SCAN and LAK are meta-GGAs, and HSE06 is a screened hybrid. A shift is a core electron's binding energy, as XPS sees it, less its element's mean in the perfect cell. An initial-state shift has no hole, and is that of the depth of r²SCAN's 1s level, for the metals too. A shift with the hole comes from the cost in total energy of taking an electron from one atom's O 1s, In 3d, Ga 2p or Zn 2p shell and out of the cell, while the valence electrons relax, without spin, and the atoms and the other core electrons are held. That cost less the 1s level's depth is set against its mean over eight O, or two atoms of that metal, drawn at random from the perfect cell, and the difference is added to the initial-state shift. A defect's cell is aligned with the perfect one on the levels of the half of the atoms that lie furthest from the defect. The atoms described are any hydroxyl's O, the nearest metal to any H on metal and, where electrons are trapped, the nearby metal or pair of metals whose spheres gain most s electrons in r²SCAN. Beside an H, those must also match the metals that hold the electrons in our DFT code. If that leaves no O or no metal, the most changed one is added, which is that within 4 Å whose 1s level the defect moves most, up or down. In, Ga and Zn count as bonded to O within 2.65, 2.35 and 2.5 Å, and to H within 2.45, 2.2 and 2.25, and H to O within 1.3.", "film's_making": "The film is modelled by 7 cubic, periodic and stoichiometric cells of 162 atoms, with no surface and no hydrogen of their own. A learned potential cooled each from a melt, at 10 K/ps from 1,900 to 700 K, at no pressure. 3 more of this film's cells were dropped for beginning to crystallise. r²SCAN relaxed the cells to zero pressure, though a cube keeps a shear stress of about 1 GPa, and aged them: it put a vacancy (neutral, and +2) or a proton at each O, or a hydride beside each metal atom, relaxed, undid that and relaxed again, and kept any form that was over 0.04 eV lower with no O–O or metal–metal bond. A wider search can still find lower ones. A sputtered or ALD film isn't made so, and its structure may differ.", "known_errors": "An initial-state shift can have the wrong sign beside a defect: in our first 450 or so defects, r²SCAN's hole added 0.4 to 1.0 eV at a hydroxyl, and took 0.3 to 1.0 eV from a metal with trapped electrons, 0.2 ± 0.1 from a hydride's metal and 0.1 ± 0.2 from an O beside a vacancy. Beside a charged defect that was alone, with no free carriers, the shifts would be roughly 0.2 eV higher for each positive charge and lower for each negative one, which can be 100% of them, and that isn't added. The few drawn atoms leave the zero of the shifts with a hole unsure by about 0.04 eV, or 8% of a shift of 0.5 eV. In five defects' cells, a cutoff of 600 eV or four k-points moved r²SCAN's shifts by at most 0.01 eV, or 2% of their mean size. Between gases, such shifts were within about 5% of those of PySCF with all electrons, though each metal had only two or three gases. No larger cell was tried, and no second code has repeated a film.", "lab_check": "Against hydroxyls' measured O 1s shifts in eight crystalline hydroxides and oxyhydroxides, r²SCAN's were 14% (0.16 eV) off on average, mostly too small, which passes our bar of 25%. LAK's and HSE06's were 12% off. In amorphous InGaZnO₄, ZnGa₂O₄ and ZnAl₂O₄, seven separations of O 1s from a metal's line, less the same in that metal's own oxide, were 92% (0.23 eV) off in r²SCAN, which misses that bar, though the sources themselves scatter by 0.1 to 0.3 eV. The shifts of metal–metal bonds in GaSe and InSe had the right sign and were 33% too small, but are too few for a test. No shift at a vacancy or a hydride was checked.", "series": "XPS shifts: oxygen vacancies in amorphous In–Ga–Zn oxide (In:Ga:Zn = 2:1:3)", "cell": {"name": "cell 4, site 109", "atoms_with_no_defect": "In24 Ga12 Zn36 O90", "side_Å": 12.63, "film's_density_g/cm³": 6.06}, "charge": "0", "metals_about_the_vacant_site_in_the_perfect_film": "GaZn3", "atoms_within_4_Å_of_the_defect_or_described_below,_by_their_numbers_in_this_cell,_xyz_in_Å": "the vacant site: 0.00 0.00 0.00; Ga 30: -0.22 1.47 -0.48; Zn 55: 1.70 -0.15 -0.18; Zn 36: 0.07 -0.41 1.87; Zn 47: -2.13 -0.74 -0.94; O 150: -2.06 1.25 -0.82; O 89: -1.84 -0.45 2.17; O 113: 0.19 2.99 0.49; O 151: 2.14 -0.80 -2.04; O 126: -1.16 -0.73 -2.74; O 102: -1.92 -2.41 0.05; O 135: 2.63 1.63 -0.50; O 82: 0.21 2.19 -2.23; O 121: 0.57 1.21 2.95; O 76: 0.44 -2.34 2.21; O 91: 2.91 -1.15 0.97; Zn 50: -0.31 -3.30 0.63; Ga 29: -0.23 2.76 2.26; Zn 44: 0.63 -0.96 -3.45; O 130: 0.83 -3.49 -1.02; In 5: -1.63 1.21 -3.19; In 7: 2.32 1.85 -2.66; Zn 70: -2.79 -2.08 1.96", "about_this_form": ["In r²SCAN this form's highest filled level lies 0.3 to 0.7 eV under the conduction edge. "], "atoms": [{"line": "O 1s of atom 130", "is": "the most changed O within 4 Å", "neighbours_(and_how_many_O_each_metal_has)": "Zn at 1.94 Å (5 O), Zn at 2.01 Å (4 O), In at 2.21 Å (6 O), In at 2.21 Å (5 O)", "from_the_defect_Å": 3.73, "in_the_perfect_film": "Zn at 1.93 Å (5 O), Zn at 2.02 Å (4 O), Zn at 2.09 Å (5 O), In at 2.17 Å (6 O)", "moved_from_there_Å": 0.52, "initial-state_shift_in_r²SCAN_eV": -0.1, "of_which_the_change_from_the_perfect_film_eV": 0.3, "shift_with_the_hole_eV": {"r²SCAN": -0.18, "LAK": -0.18, "HSE06": -0.2}}, {"line": "Ga 2p of atom 30", "is": "a metal with a share of the trapped electrons", "neighbours": "O at 1.86, 1.88 and 1.94 Å; nearest metal Zn at 2.53 Å", "from_the_defect_Å": 1.56, "in_the_perfect_film": "O at 1.81, 1.85, 1.87 and 1.88 Å; nearest metal Zn at 2.88 Å", "moved_from_there_Å": 0.36, "s_electrons_gained_in_r²SCAN": 0.07, "initial-state_shift_in_r²SCAN_eV": 0.12, "of_which_the_change_from_the_perfect_film_eV": 0.31, "shift_with_the_hole_eV": {"r²SCAN": -0.55, "LAK": -0.56, "HSE06": -0.58}}, {"line": "Zn 2p of atom 55", "is": "a metal with a share of the trapped electrons", "neighbours": "O at 1.95, 2.02 and 2.03 Å; nearest metal Ga at 2.53 Å", "from_the_defect_Å": 1.72, "in_the_perfect_film": "O at 1.93, 1.97, 1.98 and 1.99 Å; nearest metal Zn at 2.96 Å", "moved_from_there_Å": 0.27, "s_electrons_gained_in_r²SCAN": 0.06, "initial-state_shift_in_r²SCAN_eV": 0.69, "of_which_the_change_from_the_perfect_film_eV": 1.03, "shift_with_the_hole_eV": {"r²SCAN": -0.13, "LAK": -0.19, "HSE06": -0.15}}], "other_atoms_within_4_Å": {"columns": "the atom (and its neighbours), its distance from the defect in Å, its initial-state shift in r²SCAN, and the change in that from the perfect film, in eV", "rows": ["Zn 36 (3 O, was 4 O) 1.91 0.57 0.64", "Zn 47 (4 O, was 5 O) 2.44 -0.01 0.24", "O 150 (In2GaZn) 2.55 0.03 0.08", "O 89 (GaZn2) 2.88 -0.26 -0.10", "O 113 (InGa2) 3.04 -0.02 -0.12", "O 151 (Zn4) 3.06 -0.07 0.14", "O 126 (In2Zn2) 3.07 -0.30 0.04", "O 102 (InZn3, was In2Zn2) 3.09 -0.15 -0.24", "O 135 (In2Zn2) 3.13 -0.25 0.00", "O 82 (In3Ga) 3.14 0.14 -0.01", "O 121 (InGaZn) 3.24 0.01 -0.09", "O 76 (Zn4) 3.25 -0.01 -0.11", "O 91 (InZn2) 3.28 -0.08 0.12", "Zn 50 (4 O) 3.38 -0.29 -0.06", "Ga 29 (4 O) 3.58 -0.27 -0.07", "Zn 44 (4 O) 3.64 0.29 0.03", "In 5 (6 O) 3.78 -0.23 0.01", "In 7 (6 O) 3.99 0.19 -0.01", "Zn 70 (5 O, was 4 O) 4.00 -0.28 -0.47"]}, "initial-state_shifts_in_r²SCAN_of_the_cell's_89_O": {"mean_change_from_the_perfect_film_of_the_12_within_4_Å_eV": 0.0, "greatest_eV": {"here": 0.77, "at_the_same_sites_in_the_perfect_film": 0.77}, "number_over_+0.8_eV": {"here": 0, "at_the_same_sites_in_the_perfect_film": 0}}, "mean_seconds_for_one_hole_on_16_vCPUs,_with_the_last_two_starting_from_r²SCAN's_orbitals": {"the start in PBEsol": 252, "r²SCAN": 413, "LAK": 506, "HSE06": 2637}, "run_times": ["r²SCAN ground state, with core levels and field gradients, in VASP, 2 runs (161 to 162 atoms): 672 to 1,017 s each on 16 vCPUs (Intel Xeon).", "single points with a core hole in r²SCAN, then LAK, then HSE06, in VASP, 3 runs (161 atoms): 3,350 to 4,472 s each on 16 vCPUs (AMD EPYC, Intel Xeon).", "LAK ground state, with core levels and field gradients, in VASP (161 atoms): 685 s on 16 vCPUs (AMD EPYC).", "HSE06 ground state, with core levels and field gradients, in VASP (161 atoms): 3,200 s on 16 vCPUs (AMD EPYC)."]}